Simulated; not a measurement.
{"conductor": "Cu (fcc)", "boundary": "Σ7 (111) twist boundary", "disorientation_deg": 38.2, "guest": "B", "series": ["The resistance that guests add to the Σ7 (111) twist boundary of Cu (fcc)", "The resistance that B adds to conductors' grain boundaries"], "method": "Landauer transmission at zero bias between two semi-infinite perfect crystals, from plane-wave PAW DFT in our DFT code, in r²SCAN, PBEsol and LAK (the meta-GGA of Lebeda, Aschebrock and Kümmel), all on one structure. The junction's potential comes from a slab of 162 atoms, with about 15 Å or more of each crystal, k-points that span 38 Å or more, a Gaussian smearing of 0.1 eV and no search for lower electronic states. Each crystal's potential comes from a bulk run of its own. The plane waves fade out smoothly around 450 eV in r²SCAN, 360 eV in PBEsol and 570 eV in LAK. The conductance per area, G, is averaged over the electrons' energies at 300 K, with the atoms at rest, and is summed over 525 inequivalent k-points in r²SCAN, which the program refined. With G₁ and G₂ the perfect crystals' ballistic conductances, the specific resistance is 1/G − (1/G₁ + 1/G₂)/2, a formula that takes the arriving electrons' directions to be randomised. 1 fΩ m² is 10⁻¹⁵ Ω m². Those sizes and methods are of the cell with 2.58 guests per nm². The clean boundary has the same cutoffs, in its own repeat.", "structure_found_by": "The clean boundary is flat, ordered and at 0 K. 3,445 trials on interatomic potentials, ranked by the learned potential PET-MAD, proposed its forms. r²SCAN relaxed the best in a periodic bicrystal, whose boundaries are about 14 Å apart, and this is the lowest that ended soundly, or the simplest that ties with it. It was then set between two perfect crystals at r²SCAN's lattice, which were held at the offset of that bicrystal's grains, and r²SCAN relaxed the 19 Å between them again, in a slab with about 7 Å or more of each. At 0.86 guests per nm², a learned potential proposed the guest's sites, r²SCAN relaxed 8 of them, and the lowest sound one was taken. Each denser cell starts from that site in a smaller repeat, with no new search, so it needn't be the lowest form at its coverage, and whether it would form wasn't calculated. Every cell was relaxed as a bicrystal with guests at one of its two boundaries, whose grains could part and slide, and then between perfect crystals as the clean one was. The guests are an ordered array, and not a random one. The dilute guest had no moment over 0.1 μB, so no cell has spin.", "tests": "On 15 ordered grain boundaries in 11 conductors, 25 Å of each crystal in the slab changed the resistance by at most 0.5%. Relaxing a region about 10 Å thicker around each of those boundaries changed its resistance by at most 2%. As a second code, SIESTA with TBtrans repeated 200 of our smaller ordered boundaries in PBEsol, on the same structures and by the same formula. Of those, 95 had a guest, and 183 were drawn at random. It gave no result on 2 more. Our DFT code's whole resistance differed from SIESTA's by a median 1.3%, and by at most 20%. In seven null tests, in which the guest was the host's own atom in a shaken supercell, the resistance came within 1.5% of the clean boundary's, and our margin for a real change is twice that. Without the refined run, what the guests add in the main method moved by a median 0.2% of the clean boundary's resistance, and by at most 3%, in 51 cells of 19 cases. A null test at copper's coherent twin was then 3.6% off, so without that run the margin is 7% at a boundary that reflects under a tenth.", "lab_check": "We found no usable measurement of what a known amount of an impurity adds to a boundary's resistance. On elemental metals' clean boundaries this method missed its lab check, as in earlier studies, since real polycrystals resisted up to several times as much.", "the_dilute_site": {"about": "In r²SCAN, PBEsol and RPBE, on r²SCAN's structures, scaled to each method's lattice, at a fixed length and at 0 K. A negative energy favours the boundary over the guest's lowest site in the bulk. In 20 tests, twice the area moved such an energy by about 0.04 eV on average (3 to 6% of the mean size), and by 0.2 eV at most. The lab check above isn't of these energies.", "sort": "an added atom", "distance_from_the_boundary's_plane_A": 0.01, "segregation_energy_eV": {"r²SCAN": -0.59, "PBEsol": -0.61, "RPBE": -0.48}}, "by_coverage": [{"guests_per_nm2": 0.86, "guests'_spacing_along_their_rows_and_between_those_A": [11.6, 10.0], "doubts": ["Some of these results are doubtful; see the notes after them."], "results": {"r²SCAN": {"specific_resistance_fOhm_m2": 0.136, "conductance_per_fOhm_m2": 0.9691, "perfect_crystal's_ballistic_conductance_per_fOhm_m2": 1.12, "percent_of_channels_reflected": 13.2, "percent_that_must_reflect_for_want_of_a_channel_at_the_same_wavevector_of_this_cell": 1.0, "program's_estimate_of_the_k_sum's_error_in_the_conductance_percent": 0.6}, "PBEsol": {"specific_resistance_fOhm_m2": 0.136, "conductance_per_fOhm_m2": 0.9684, "perfect_crystal's_ballistic_conductance_per_fOhm_m2": 1.11, "percent_of_channels_reflected": 13.1, "percent_that_must_reflect_for_want_of_a_channel_at_the_same_wavevector_of_this_cell": 1.0, "program's_estimate_of_the_k_sum's_error_in_the_conductance_percent": 0.6}, "LAK": {"specific_resistance_fOhm_m2": 0.14, "conductance_per_fOhm_m2": 0.9651, "perfect_crystal's_ballistic_conductance_per_fOhm_m2": 1.12, "percent_of_channels_reflected": 13.5, "percent_that_must_reflect_for_want_of_a_channel_at_the_same_wavevector_of_this_cell": 1.0, "program's_estimate_of_the_k_sum's_error_in_the_conductance_percent": 0.5}}, "clean_boundary's_specific_resistance_fOhm_m2": {"r²SCAN": 0.104, "PBEsol": 0.106, "LAK": 0.105}, "added_resistance_fOhm_m2": {"r²SCAN": 0.032, "PBEsol": 0.03, "LAK": 0.035}, "added_as_percent_of_the_clean": {"r²SCAN": 31, "PBEsol": 28, "LAK": 34}, "agreement": "All 3 methods with a value have it raise the resistance, by 28% to 34%.", "in_r²SCAN": {"guest's_neighbours_within_1.25_times_its_shortest_bonds_A": {"Cu": [1.97, 1.97, 1.97, 1.97, 1.97, 1.97]}, "widening_over_the_clean_boundary_A": 0.04, "grains'_slide_from_the_start_A": 0.09, "largest_change_in_a_distance_under_3.5_A_from_the_start_A": 1.58, "guest's_Bader_charge_e": -0.23}, "notes_on_the_results": {"doubts": ["From its start at the searched site the grains slid by 0.1 Å, and neighbours' distances changed by up to 1.6 Å. So the boundary has changed its form, and the added resistance includes that.", "In r²SCAN and PBEsol and LAK this cell or the clean one lacks the second, refined self-consistent run, so their difference is less sure."]}}, {"guests_per_nm2": 2.58, "guests'_spacing_along_their_rows_and_between_those_A": [6.7, 5.8], "doubts": ["Some of these results are doubtful; see the notes after them."], "results": {"r²SCAN": {"specific_resistance_fOhm_m2": 0.24, "conductance_per_fOhm_m2": 0.8803, "perfect_crystal's_ballistic_conductance_per_fOhm_m2": 1.12, "percent_of_channels_reflected": 21.1, "percent_that_must_reflect_for_want_of_a_channel_at_the_same_wavevector_of_this_cell": 4.0, "program's_estimate_of_the_k_sum's_error_in_the_conductance_percent": 0.6}, "PBEsol": {"specific_resistance_fOhm_m2": 0.237, "conductance_per_fOhm_m2": 0.8819, "perfect_crystal's_ballistic_conductance_per_fOhm_m2": 1.12, "percent_of_channels_reflected": 20.9, "percent_that_must_reflect_for_want_of_a_channel_at_the_same_wavevector_of_this_cell": 4.0, "program's_estimate_of_the_k_sum's_error_in_the_conductance_percent": 0.5}, "LAK": {"specific_resistance_fOhm_m2": 0.252, "conductance_per_fOhm_m2": 0.8711, "perfect_crystal's_ballistic_conductance_per_fOhm_m2": 1.12, "percent_of_channels_reflected": 22.0, "percent_that_must_reflect_for_want_of_a_channel_at_the_same_wavevector_of_this_cell": 3.0, "program's_estimate_of_the_k_sum's_error_in_the_conductance_percent": 0.5}}, "clean_boundary's_specific_resistance_fOhm_m2": {"r²SCAN": 0.104, "PBEsol": 0.106, "LAK": 0.105}, "added_resistance_fOhm_m2": {"r²SCAN": 0.136, "PBEsol": 0.131, "LAK": 0.148}, "added_as_percent_of_the_clean": {"r²SCAN": 131, "PBEsol": 124, "LAK": 141}, "agreement": "All 3 methods with a value have it raise the resistance, by 124% to 141%.", "in_r²SCAN": {"guest's_neighbours_within_1.25_times_its_shortest_bonds_A": {"Cu": [1.97, 1.97, 1.97, 1.97, 1.97, 1.97]}, "widening_over_the_clean_boundary_A": 0.12, "grains'_slide_from_the_start_A": 0.09, "largest_change_in_a_distance_under_3.5_A_from_the_start_A": 1.59, "guest's_Bader_charge_e": -0.22}, "notes_on_the_results": {"doubts": ["From its start at the searched site the grains slid by 0.1 Å, and neighbours' distances changed by up to 1.6 Å. So the boundary has changed its form, and the added resistance includes that.", "In r²SCAN and PBEsol and LAK this cell or the clean one lacks the second, refined self-consistent run, so their difference is less sure."]}}], "the_boundary": {"about": "In r²SCAN, for the clean boundary in the periodic bicrystal. A bond joins atoms within 3.05 Å. An atom is disturbed if its neighbours lie, as a root mean square, over a tenth of the shortest bond from their places in either grain.", "lattice_constants_A": [3.576, 3.576, 3.576], "energy_J_m2": 0.41, "excess_volume_A3_per_A2": 0.11, "repeat's_area_A2": 38.8, "the_boundary's_plane_is": "no mirror or glide plane", "disturbed_atoms_per_nm2": 36.1, "net_bonds_missing_per_nm2": 5.2, "shortest_distances_A": {"bicrystal": {"Cu–Cu": 2.35}, "bulk": {"Cu–Cu": 2.53}}}, "structure_at_2.58_guests_per_nm2": {"guest's_place_among_the_atoms_between_counted_from_0": 35, "repeat_in_the_plane_A": [[6.6894, 0.0, 0.0], [3.3447, 5.7932, 0.0]], "lower_crystal": {"fills_the_heights_below_A": 3.155, "vectors_A": [[0.4778, -2.4828, 0.0], [2.3891, -0.8276, 0.0], [0.9556, -1.1035, 2.0644]], "atoms_A": [["Cu", 5.079, 5.402, 6.252]]}, "atoms_between_A": [["Cu", 0.78, 0.712, 4.186], ["Cu", 6.513, 5.678, 4.187], ["Cu", 8.9, 4.851, 4.186], ["Cu", 4.6, 4.021, 4.186], ["Cu", 6.99, 3.195, 4.189], ["Cu", 2.689, 2.367, 4.187], ["Cu", 5.078, 1.54, 4.187], ["Cu", 5.08, 5.397, 6.247], ["Cu", 6.037, 0.44, 6.247], ["Cu", 3.163, 3.747, 6.247], ["Cu", 3.645, 1.264, 6.249], ["Cu", 5.555, 2.918, 6.255], ["Cu", 1.258, 2.091, 6.255], ["Cu", 7.468, 4.576, 6.255], ["Cu", 3.645, 5.126, 8.301], ["Cu", 2.214, 0.977, 8.311], ["Cu", 4.112, 2.646, 8.312], ["Cu", 4.608, 0.168, 8.312], ["Cu", 6.04, 4.296, 8.324], ["Cu", 6.511, 1.821, 8.324], ["Cu", 8.419, 3.467, 8.324], ["Cu", 0.774, 0.714, 10.362], ["Cu", 4.603, 4.025, 10.362], ["Cu", 8.901, 4.846, 10.362], ["Cu", 6.553, 5.677, 10.384], ["Cu", 5.058, 1.576, 10.384], ["Cu", 2.668, 2.332, 10.384], ["Cu", 6.989, 3.195, 10.42], ["Cu", 5.163, 5.435, 12.381], ["Cu", 5.962, 0.493, 12.381], ["Cu", 3.153, 3.657, 12.382], ["Cu", 5.569, 2.958, 12.515], ["Cu", 1.215, 2.083, 12.515], ["Cu", 7.495, 4.543, 12.515], ["Cu", 3.645, 1.264, 12.531], ["B", 3.645, 5.127, 13.602], ["Cu", 6.99, 3.196, 14.677], ["Cu", 4.56, 2.376, 14.692], ["Cu", 7.495, 5.709, 14.692], ["Cu", 2.225, 1.502, 14.692], ["Cu", 6.498, 0.803, 14.824], ["Cu", 5.163, 4.818, 14.824], ["Cu", 2.618, 3.967, 14.824], ["Cu", 3.645, 1.265, 16.787], ["Cu", 1.714, 2.884, 16.823], ["Cu", 6.013, 2.127, 16.823], ["Cu", 6.553, 4.576, 16.823], ["Cu", 8.901, 5.407, 16.844], ["Cu", 1.259, 0.435, 16.844], ["Cu", 4.119, 3.746, 16.844], ["Cu", 5.074, 0.992, 18.883], ["Cu", 2.694, 0.164, 18.882], ["Cu", 3.166, 2.639, 18.883], ["Cu", 7.457, 1.813, 18.895], ["Cu", 7.953, 4.292, 18.894], ["Cu", 5.559, 3.483, 18.894], ["Cu", 3.645, 5.127, 18.903], ["Cu", 5.08, 4.855, 20.958], ["Cu", 7.467, 5.677, 20.951], ["Cu", 6.508, 0.712, 20.958], ["Cu", 2.21, 1.541, 20.951], ["Cu", 4.601, 2.369, 20.951], ["Cu", 6.989, 3.196, 20.956], ["Cu", 2.692, 4.02, 20.958]], "upper_crystal": {"fills_the_heights_above_A": 21.987, "vectors_A": [[1.9113, -1.6552, 0.0], [2.3891, 0.8276, 0.0], [1.4334, -0.2759, 2.0644]], "atoms_A": [["Cu", 3.645, 5.127, 18.89]]}}, "run_times": ["r²SCAN relaxation between two leads, in our DFT code (105 atoms): 12 s on one H200.", "r²SCAN relaxation of a bicrystal and its third vector, in our DFT code, 2 runs (92 to 274 atoms): 23 to 75 s each on one H100.", "r²SCAN relaxation of a bicrystal and its third vector, in our DFT code, 2 runs (91 to 273 atoms): 132 to 540 s each on 32 vCPUs (Intel Xeon).", "r²SCAN relaxation between two leads, in our DFT code, 2 runs (106 to 316 atoms): 17 to 39 s each on one H100.", "r²SCAN transmission in our DFT code, 3 runs (161 to 484 atoms): 125 to 960 s each on one H100.", "PBEsol transmission in our DFT code, 3 runs (161 to 484 atoms): 113 to 816 s each on one H100.", "LAK transmission in our DFT code, 3 runs (161 to 484 atoms): 138 to 3,363 s each on one H100."]}